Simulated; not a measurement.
{"formula": "NaTl3Se2", "space_group": "C2/m", "property": "Bader charges", "method": {"name": "r²SCAN+rVV10, with Bader's analysis of the density", "program": "our DFT code", "known_error": "In our tests on over 100 crystals, our DFT code's and VASP's mean charges of an element differed by 0.01 e in the median, and by about 0.3 e at most, in perchlorates, where our DFT code's match a calculation with all the electrons."}, "notes": ["A Bader charge is not an oxidation state: in a salt it's usually smaller, and in an alloy it also counts how the atoms share the space.", "Our own script averages the atoms' charges, and gives any maximum of the density on a bond between two like atoms of a non-metal or metalloid to those atoms.", "The values leave out spin–orbit coupling.", "The remaining notes are on the crystal's structure and ground state.", "Without spin–orbit coupling, a narrow gap in r²SCAN+rVV10 of a compound of Sb, Te, Hg or Tl can be too wide as well as too narrow.", "With spin–orbit coupling a gap in r²SCAN+rVV10 is usually too narrow, so it needn't be nearer the real one than the gap without."], "structure": {"cell": {"a": 16.88, "b": 4.349, "c": 12.061, "beta": 122.19}, "sites": [["Na", "4i", 0.0826, 0, 0.1625], ["Tl", "4i", 0.1474, 0, 0.5185], ["Tl", "4i", 0.2622, 0, 0.8637], ["Tl", "4i", 0.4418, 0, 0.264], ["Se", "4i", 0.115, 0, 0.9479], ["Se", "4i", 0.3579, 0, 0.6614]], "relaxed_in": "r²SCAN+rVV10", "starting_structure": "a calculated one from the Alexandria database"}, "values": {"mean_charges_e": {"Na": 0.83, "Tl": 0.42, "Se": -1.05}, "mean_basin_volumes_Å3": {"Na": 10.1, "Tl": 34.4, "Se": 36.9}}, "ground_state": {"method": "r²SCAN+rVV10", "program": "our DFT code", "energy_above_hull_meV_per_atom": 30, "magnetic_order": "none"}, "run_times": {"this_property": ["Our DFT code, r²SCAN+rVV10 single point with Bader charges (12 atoms, 108 k-points): 14 s on 16 vCPUs (Intel Xeon)."]}}